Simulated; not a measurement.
{"formula": "Ca3EuV4O12", "space_group": "Pm", "property": "plasma frequency and Fermi velocity", "method": {"name": "r²SCAN+U (U = 1 eV on V)", "program": "The DFT code and BoltzTraP2 26.3.1", "known_error": "In our tests on 28 metals, its plasma frequencies missed the measured ones by 13% in the median and were mostly too high, most of all in the magnets Fe and FeSn, at 1.7 and 2.6 times the measured."}, "notes": ["BoltzTraP2 interpolated the bands from 1288 irreducible k-points. The sums over the Fermi surface are at 300 K, without spin–orbit coupling. The plasma frequency is Drude's, unscreened. All electrons are taken to have one mean free path λ, which isn't calculated. Correlations that make electrons heavier are left out.", "These figures depend on the U, and this method can leave a real Mott insulator metallic.", "These are the figures of the magnetic order that is given, and can change much with that order.", "The remaining notes are on the crystal's structure and ground state.", "r²SCAN puts Eu's filled 4f levels too high, which narrows the gap of a compound of divalent Eu or closes it, and its volume can be 5% too small. It also binds trivalent Eu too weakly, by about 0.6 eV for each Eu atom beyond its usual error, in our test against measurement.", "r²SCAN+U can choose the wrong magnetic order, or give one to a crystal that really has none."], "caution": "Some of these results are doubtful; see the notes after them.", "structure": {"cell": {"a": 5.289, "b": 7.715, "c": 5.361, "beta": 90.08}, "sites": [["Ca", "1a", 0, 0, 0], ["Ca", "1a", 0.495, 0, 0.5024], ["Ca", "1b", 0.5017, 0.5, 0.5774], ["Eu", "1b", 0.9941, 0.5, 0.0731], ["V", "2c", 0.497, 0.2468, 0.0399], ["V", "2c", 0.998, 0.2472, 0.54], ["O", "1a", 0.5634, 0, 0.059], ["O", "1a", 0.9304, 0, 0.5492], ["O", "1b", 0.0637, 0.5, 0.5337], ["O", "1b", 0.4367, 0.5, 0.0215], ["O", "2c", 0.2121, 0.2198, 0.2405], ["O", "2c", 0.2793, 0.2153, 0.7429], ["O", "2c", 0.7148, 0.285, 0.3357], ["O", "2c", 0.7801, 0.2778, 0.8356]], "relaxed_in": "r²SCAN+U (U = 1 eV on V)", "starting_structure": "a guess, made by putting other elements into another crystal's structure, and relaxing or resizing it with learned potentials"}, "values": {"plasma_frequency_eV": 1.26, "rms_fermi_velocity_1e5_m_per_s": 1.51, "resistivity_times_mean_free_path_1e-16_ohm_m2": 78.2, "lowest_plasma_frequency_eV": 0.05, "highest_plasma_frequency_eV": 1.68, "resistivity_times_mean_free_path_along_best_axis_1e-16_ohm_m2": 39.6, "resistivity_times_mean_free_path_along_worst_axis_1e-16_ohm_m2": null, "spin_polarisation_of_current_percent": -49}, "ground_state": {"method": "r²SCAN+U", "program": "dft", "energy_above_hull_meV_per_atom": 0, "magnetic_order": "ferrimagnetic", "kind_of_order_is_decided_in_this_method": false}, "notes_on_the_results": {"notes": ["The plasma frequency is 1.68 eV at 14° from [101], 1.39 at 15° from [10−1] and 0.05 along b, with a root mean square of 1.26.", "The resistivity times λ is 39.6 × 10⁻¹⁶ Ω m² along [101], 77.4 along [10−1] and 6100 along b, with a harmonic mean of 78.2. A product of over 999 isn't given as a value, since it is only rough, and the k-mesh's noise can make it far too low.", "The mean plasma frequency is 0.64 eV for the majority spin and 1.09 eV for the minority spin, which add in squares. In these sums the two spins have 0.26 and 0.03 states per eV and atom, with root-mean-square velocities of 0.81 and 4.16 × 10⁵ m/s. With one relaxation time, the current's spin polarisation is 49%, in favour of the minority spin.", "A plasma frequency under 0.2 eV may be mostly the k-mesh's noise.", "The remaining notes are on the crystal's structure and ground state.", "Its Eu has a moment of about 6 μB, which marks it as trivalent, or nearly so. The real trivalent ion has no moment in its ground state, since its orbital moment, which is left out here, cancels its spin. r²SCAN+U also puts its one empty majority-spin 4f level at or just above the Fermi level, which closes any real gap or makes it far too narrow.", "The magnetic order is undecided, since most of the net moment is that of Eu spins, alone or in chains or layers, on which the other spins' couplings largely cancel, and no order was obtained that differs only in that these alternate.", "The crystal comes out as a metal with its U, which suits insulators: a U favours moments, and an order of charges or orbitals that would open a gap can be missed."]}, "run_times": {"this_property": ["r²SCAN+U single point with band energies, 6 runs (20 atoms, 392 k-points, spin-polarised): from 4.0 min (bands at 320 k-points) to 6.1 min (bands at 644 k-points) on 16 vCPUs (Intel Xeon), summing to 31 min.", "BoltzTraP2, band interpolation and Boltzmann transport, 3 runs (20 atoms, 4 bands): from 3 s (463 irreducible k-points) to 6 s (1,288 irreducible k-points) on 4 vCPUs (Intel Xeon), summing to 13 s.", "Together these used 8.4 vCPU-hours."]}}